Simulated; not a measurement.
{"formula": "Dy2O3", "space_group": "C2/m", "property": "point defect", "of": {"defect": "Nd on Dy's site", "site": ["Dy", "4i", 0.135, 0, 0.487]}, "method": {"name": "r²SCAN supercell at one k-point, searched from several starting structures in PBEsol, corrected for its size, and set against HSE06's band edges, with the 4f electrons of Nd held in the core, as many as Nd³⁺ has", "program": "VASP 6.6.1, with our DFT code for the band edges and the permittivity, and pydefect 0.10.1 for the correction", "known_error": "This sort of defect wasn't checked systematically, but donors' levels deeper than 0.1 eV were 0.4 eV from measured ones on average, and anion vacancies' 0.6 eV; any level at which the 4f shell of Nd gains or loses an electron is missing, and so is any charge that needs one, and localised holes were up to 0.8 eV too deep; formation energies were 0.5 eV off for Schottky and Frenkel pairs, nearly all in halides, and a like calculation of neutral oxygen vacancies was 0.8 eV off."}, "notes": ["Aligned by the mean electrostatic potential, HSE06's valence-band top lies 0.72 eV below r²SCAN's, and its conduction-band bottom 0.26 eV above r²SCAN's, whose gap is 4.58 eV with the supercell's settings. The 4f electrons of Dy are held in the core, so any band edge, level or trapping that they would bring is left out. Unless it is said below, a deep level stays put while those edges move, so its depth changes by that edge's shift.", "The 4f electrons of Nd are held in the core, so any band edge, level or trapping that they would bring is left out.", "An electron that might trap itself beside it wasn't sought. Only the nearest neighbours are listed, so longer bonds may be left out. HSE06 often makes so wide a gap too narrow, by a few tenths of an eV or, in the widest, by over 2 eV, so levels may lie further from one edge or both than is given, and one just inside the true gap may be missed. The edges' error also passes into the formation energies of charged states, and of those with a shallow or localised carrier.", "The remaining notes are on the crystal's structure and ground state.", "Dy is calculated as trivalent, with its 4f electrons held in the core, so their moment and levels are left out. Its PAW file is pslibrary's, regenerated with an added f projector that was set by agreement with VASP.", "The gap in r²SCAN is usually too narrow, but the 4f levels that are left out, above all Pr's and Tb's, can really lie inside a wide gap, and make the real one narrower still."], "caution": "Some of these results are doubtful; see the notes after them.", "values": {"host_band_gap_eV": 5.56, "stable_charges": [1, 0], "further_charges_may_be_stable": true, "transition_levels": [{"charges": "+1/0", "above_valence_band_eV": 0.66, "below_conduction_band_eV": 4.9, "kind": "hole localised at the defect"}], "formation_energy_with_fermi_level_at_valence_band_top_eV": {"+2": -0.2, "+1": -0.63, "0": 0.03}, "formation_energy_with_fermi_level_in_mid_gap_eV": 0.03, "growth_for_these_energies": {"favours_the_defect": "most", "chemical_potentials_from_elements_at_0_K_eV": {"Nd": 0.0, "Dy": -0.62}, "in_equilibrium_with": ["solid Nd₅Dy₁₁O₂₄ (structure by analogy)"]}, "unpaired_electrons_outside_4f_shells": {"+1": 1, "0": 0}, "capture_of_a_carrier": {"charge_before": 1, "captures": "electron", "zero_phonon_line_eV": 4.9, "relaxation_energy_eV": 1.08, "mean_phonon_energy_meV": 52, "huang_rhys_factor": 20.8, "classical_barrier_to_nonradiative_capture_eV": 3.35, "emission_peak_if_radiative_eV": 3.81, "emission_width_at_300_K_eV": 0.64}}, "structure": {"cell": {"a": 13.91, "b": 3.486, "c": 8.596, "beta": 100.07}, "sites": [["Dy", "4i", 0.135, 0, 0.487], ["Dy", "4i", 0.1907, 0, 0.1373], ["Dy", "4i", 0.4669, 0, 0.1869], ["O", "2a", 0, 0, 0], ["O", "4i", 0.0287, 0, 0.6564], ["O", "4i", 0.2941, 0, 0.3764], ["O", "4i", 0.3251, 0, 0.0299], ["O", "4i", 0.3721, 0, 0.7175]], "relaxed_in": "r²SCAN", "starting_structure": "a calculated one from the Open Quantum Materials Database"}, "ground_state": {"method": "r²SCAN", "program": "our DFT code", "energy_above_hull_meV_per_atom": 27, "magnetic_order_without_4f_moments": "none"}, "notes_on_the_results": {"notes": ["Charges from +2 to −2 were calculated, in a supercell of 75 atoms whose images lie 10.2 Å apart. There, at one mean-value k-point, away from Γ, VASP relaxed 17 defect structures with PBEsol, and then, with r²SCAN, the best at each charge that the defect held. A relaxation stops, often at its first step in the second functional, once it is predicted to gain under 4 meV more in the first or 8 meV in the second, and that gain is counted. One that runs out of steps may have up to 50 meV left. The size correction (after Kumagai and Oba) uses a static permittivity of 18 to 28 by axis. Of three sites it is on the one that is lowest at a charge of 0, by 0.09 and 0.21 eV in PBEsol. Its other charges were started only there, and on another site its levels may differ.", "At the level (+1/0) the hole is localised on a pair of O that were 2.84 Å apart. Its energy is taken from the orbital that it empties, in the distorted cell with that orbital filled, since r²SCAN would spread it out, and moves with the valence-band top from r²SCAN to HSE06.", "At a charge of 0, it has 7 O at 2.31 to 2.64 Å, where Dy had 7 O at 2.23 to 2.56 Å. At a charge of −2, it has 7 O at 2.29 to 2.75 Å, where Dy had 7 O at 2.23 to 2.56 Å. At a charge of +1 the defect has the localised hole. It is shared by two O, which close from 2.84 to 2.48 Å and hold 44% and 31% of its orbital.", "At a charge of +2 it or the atoms near it can rearrange, but the best such structure that was found misses being stable by 0.43 eV where it comes nearest: it has 7 O at 2.27 to 2.48 Å, where Dy had 7 O at 2.23 to 2.56 Å, and lies 0.3 Å off the site, and one O atom has moved 1.7 Å off its site.", "At a charge of +1 the defect can capture an electron from the conduction-band bottom, which frees 4.90 eV. The atoms then move, by 3.2 amu^½ Å in mass-weighted distance, and give 1.08 eV to phonons, so the emission peaks at 3.81 eV. Of that relaxation, 0.36 eV is the correction for the cell's size, mostly for the ions' polarisation beyond it. The motion and its forces are only those within the cell. By the forces that set off that motion, the phonons' mean energy is 52 meV, and so the Huang–Rhys factor is 21. That makes the band 0.56 eV wide at half its height in the cold, and 0.64 eV at 300 K. The two states' parabolas cross 3.4 eV up, which is the classical barrier to capture without light. Any error in HSE06's gap passes into these energies. Stiff modes rule the phonons' mean energy, so the Huang–Rhys factor is a lower bound. This isn't the light of a transition within Nd's own d or f shells, which wasn't calculated. In our tests in GaN, this method's emission peaks were 0.15 to 0.9 eV too low.", "These further numbers aren't settled. With a calculated band mass of 1.4 free-electron masses, a hydrogen-like model would bind the hole at a charge of −1 by roughly 0.17 eV.", "At a charge of −2, but for the move of the conduction-band bottom to HSE06's, electrons are bound hardly more deeply than in the perfect crystal, if at all, and may lie on the host. So that charge isn't counted. By this method a hole also traps itself in the perfect crystal, by 0.50 eV, so no more than the rest of its depth binds it to the defect. Whether a charge more negative than 0 is stable isn't known, since that turns on an energy that this method can't give.", "These numbers aren't settled, and are only for information. With the Fermi level at the valence-band top, the formation energy came out at 10.84 eV at a charge of −2. Counted from the valence-band top, the runs put the level (0/−2) at 5.41 eV.", "O₂ is taken as no richer than at 1000 K and 1 bar, and all else is at 0 K. With the Fermi level less than 0.63 eV above the valence-band top its energy is below zero, so it would form until it had pushed the Fermi level back.", "The remaining notes are on the crystal's structure and ground state.", "The crystal lies 27 meV per atom above another structure of this formula, one from the Materials Project in space group Ia-3."]}, "run_times": {"this_property": ["Our DFT code, r²SCAN single point (15 atoms, 60 k-points): 9 s on 4 vCPUs (AMD EPYC).", "Our DFT code, HSE06 single point with band energies (15 atoms, 36 k-points, bands at 4 k-points): 94 s on 16 vCPUs (AMD EPYC).", "Our DFT code, r²SCAN single point with band energies (15 atoms, 108 k-points, bands at 4 k-points): 11 s on 4 vCPUs (AMD EPYC).", "Our DFT code, r²SCAN DFPT Γ-point phonons, permittivity and Born charges with their ground state (15 atoms, 60 k-points, 80-point k-mesh for the field's response in a reduced basis, 192-point k-mesh for the sum of the electric susceptibility): 12 min on 16 vCPUs (Intel Xeon).", "pydefect, finite-size charge corrections, 22 runs: 2 to 6 s each on 4 vCPUs (AMD EPYC), summing to 61 s.", "Its runs, timed or not, include those on the perfect crystal, and any on an element, but not those behind its hull of competing phases."]}}